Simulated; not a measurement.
{"formula": "TeSeO", "space_group": "P2_1/m", "property": "Bader charges", "method": {"name": "r²SCAN+rVV10, with Bader's analysis of the density", "program": "our DFT code", "known_error": "In our tests on over 100 crystals, our DFT code's and VASP's mean charges of an element differed by 0.01 e in the median, and by about 0.3 e at most, in perchlorates, where our DFT code's match a calculation with all the electrons."}, "notes": ["A Bader charge is not an oxidation state: in a salt it's usually smaller, and in an alloy it also counts how the atoms share the space.", "Our own script averages the atoms' charges, and gives any maximum of the density on a bond between two like atoms of a non-metal or metalloid to those atoms.", "The values leave out spin–orbit coupling.", "The remaining notes are on the crystal's structure and ground state.", "The gap in r²SCAN+rVV10 is typically 20 to 30% too narrow, by our tests."], "structure": {"cell": {"a": 4.264, "b": 3.704, "c": 7.868, "beta": 96.28}, "sites": [["Te", "2e", 0.0633, 0.25, 0.3232], ["Se", "2e", 0.2778, 0.25, 0.8499], ["O", "2e", 0.7828, 0.25, 0.4998]], "relaxed_in": "r²SCAN+rVV10", "starting_structure": "a calculated one from the Alexandria database"}, "values": {"mean_charges_e": {"Te": 1.67, "Se": -0.52, "O": -1.15}, "mean_basin_volumes_Å3": {"Te": 19.6, "Se": 29.5, "O": 12.7}}, "ground_state": {"method": "r²SCAN+rVV10", "program": "our DFT code", "energy_above_hull_meV_per_atom": 82, "magnetic_order": "none"}, "run_times": {"this_property": ["Our DFT code, r²SCAN+rVV10 single point with Bader charges (6 atoms, 320 k-points): 17 s on 4 vCPUs (AMD EPYC)."]}}